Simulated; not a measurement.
{"formula": "MgCoCl4·8H2O", "space_group": "P-1", "property": "relaxed structure and formation energy", "method": {"name": "r²SCAN+U+rVV10 (U = 2.3 eV on Co)", "program": "dft", "known_error": "On molecular and organic crystals with hydrogen in our tests, none with a Hubbard U, it put 14 formation energies 0.1 eV per atom below their measured enthalpies, and made volumes 5% too small, on average. Its competing phases and elements may have used any of our builds. Put on one zero, their energies agreed within 0.13 meV per atom in nine of ten, but about one magnetic run in fifty ended in another state."}, "notes": ["The hull is built from a list of measured and predicted phases of these elements, in the same method. Most of those were relaxed by a learned potential and then loosely by DFT, which in a few left the potential's cell as it was.", "The energies of the metals with a U, and of O₂, F₂ and Cl₂, each have a shift that is fitted to measured formation enthalpies.", "The formation energy leaves out zero-point energy, which matters with so much hydrogen.", "A label such as O1 counts that element's sites, in the structure's order.", "Our list of phases has no other structure of this formula, so none was compared.", "Its gap is called direct or indirect in the zone of the magnetic cell, which is twice as large as the crystal's primitive cell and folds its bands.", "In our tests on oxides, the gap in r²SCAN with a U missed measured ones by 0.5 eV on average, and was about as often too wide as too narrow.", "r²SCAN+U+rVV10 can choose the wrong magnetic order, or give one to a crystal that really has none."], "caution": "Some of these results are doubtful; see the notes after them.", "values": {"formation_energy_eV_per_atom": -1.229, "energy_above_hull_meV_per_atom": 0, "band_gap_eV": 3.75, "gap_is_direct": true, "least_direct_gap_eV": 3.75, "density_g_per_cm3": 2.0, "volume_Å3_per_atom": 10.2, "magnetic_order": "antiferromagnetic", "kind_of_order_is_decided_in_this_method": true, "net_moment_μB_per_formula_unit": 0.0, "dimensions_of_bonding": 0, "is_polar": false, "nearest_neighbours_Å": {"O–H": 0.97, "Co–O": 2.04, "Mg–O": 2.05, "H–Cl": 2.14}, "neighbours": {"Mg": "6 O (2 at 2.05, 2 at 2.06 and 2 at 2.08 Å) [MgO₆ octahedron]", "Co": "2 O at 2.04 Å (180° apart) and 4 Cl (2 at 2.46 and 2 at 2.47 Å) [CoO₂Cl₄ octahedron]", "O1, O2 and O4": "2 H at 0.97 to 0.98 Å (107 to 108° apart) and 1 Mg at 2.05 to 2.08 Å", "O3": "2 H at 0.98 Å (106° apart) and 1 Co at 2.04 Å", "H1, H3, H4 and H8": "1 O at 0.97 Å, facing 1 Cl at 2.30 to 2.38 Å (O–H···Cl 152 to 159°)", "H2, H5, H6 and H7": "1 O at 0.97 to 0.98 Å, facing 1 Cl at 2.14 to 2.24 Å (O–H···Cl 167 to 173°)", "Cl1": "2 H at 2.14 Å (bonded to other atoms) and 1 Co at 2.47 Å", "Cl2": "1 H at 2.16 Å (bonded to another atom) and 1 Co at 2.46 Å"}, "lowest_mixture_of_other_formulas": [{"formula": "CoCl2·4H2O", "space_group": "P2_1/c", "share_of_atoms": 0.5, "formation_energy_eV_per_atom": -1.101, "structure_is_from": "the Materials Project"}, {"formula": "MgCl2·4H2O", "space_group": "Pbcn", "share_of_atoms": 0.5, "formation_energy_eV_per_atom": -1.353, "structure_is_from": "the Materials Project"}], "energy_above_that_mixture_meV_per_atom": -2}, "measured": ["Measured: volume 10.84 Å³/atom (diffraction)."], "structure": {"cell": {"a": 5.975, "b": 6.265, "c": 8.345, "alpha": 80.91, "beta": 89.91, "gamma": 82.74}, "sites": [["Mg", "1a", 0, 0, 0], ["Co", "1h", 0.5, 0.5, 0.5], ["O", "2i", 0.0989, 0.6793, 0.0967], ["O", "2i", 0.1719, 0.9416, 0.7947], ["O", "2i", 0.2425, 0.7442, 0.4354], ["O", "2i", 0.2904, 0.0951, 0.0883], ["H", "2i", 0.0145, 0.4037, 0.8494], ["H", "2i", 0.0946, 0.7311, 0.4839], ["H", "2i", 0.2233, 0.0437, 0.707], ["H", "2i", 0.2385, 0.6375, 0.1598], ["H", "2i", 0.2463, 0.7958, 0.7855], ["H", "2i", 0.2829, 0.1612, 0.1866], ["H", "2i", 0.2684, 0.8955, 0.4331], ["H", "2i", 0.3708, 0.1869, 0.0093], ["Cl", "2i", 0.2482, 0.2373, 0.4401], ["Cl", "2i", 0.378, 0.459, 0.7834]], "relaxed_in": "r²SCAN+U+rVV10 (U = 2.3 eV on Co)", "before_relaxation": {"source": "a calculated one from the Materials Project", "space_group": "P-1", "cell": {"a": 6.126, "b": 6.389, "c": 8.59, "alpha": 81.61, "beta": 87.21, "gamma": 84.24}, "sites": [["Mg", "1a", 0, 0, 0], ["Co", "1h", 0.5, 0.5, 0.5], ["O", "2i", 0.0983, 0.6926, 0.1086], ["O", "2i", 0.1911, 0.9381, 0.8028], ["O", "2i", 0.2498, 0.7367, 0.4426], ["O", "2i", 0.2653, 0.1248, 0.088], ["H", "2i", 0.0191, 0.3914, 0.8419], ["H", "2i", 0.0987, 0.7262, 0.4878], ["H", "2i", 0.2243, 0.0345, 0.7069], ["H", "2i", 0.2275, 0.6569, 0.1736], ["H", "2i", 0.2594, 0.7942, 0.7906], ["H", "2i", 0.2598, 0.1756, 0.1909], ["H", "2i", 0.2782, 0.8869, 0.4393], ["H", "2i", 0.3474, 0.2226, 0.0141], ["Cl", "2i", 0.2478, 0.2275, 0.4515], ["Cl", "2i", 0.3787, 0.4656, 0.7801]]}}, "notes_on_the_results": {"notes": ["DFT reaches this structure both by itself and after a learned potential has taken the relaxation's first steps. No distortion of lower symmetry was looked for, except any that an order of spins or orbitals brings, so the crystal may be unstable against one.", "The strongest bonds, judged by their lengths, form separate MgO₆H₁₂ and CoO₂H₄Cl₄ groups, and the shortest contact between those is H–Cl at 2.14 Å. That joins two of one kind of part, and not parts of different kinds. Between atoms other than H it is O–O at 3.06 Å.", "The formation energy is relative to hcp Mg, Co's fitted energy, O₂'s fitted energy, H₂ molecules and Cl₂'s fitted energy.", "Occupations of the d shells' natural orbitals, out of 1 for each spin, with U = 2.3 eV on Co: Co, majority 1.00 × 4, 0.99 and minority 0.99 × 2, 0.13, 0.11, 0.04.", "The electrons with a U may settle in several states, and this is the lowest that a search found in this cell."]}, "run_times": {"relaxation_and_ground_state": ["The learned potential PET-OMat, first guess at the structure, which DFT may not use (30 atoms): 15 s on 4 vCPUs (AMD EPYC).", "r²SCAN+U+rVV10 single point, 21 runs: from 5 s (30 atoms, 24 k-points, light settings) to 15 s (30 atoms, 32 k-points, spin-polarised) on 16 vCPUs (AMD EPYC), summing to 4.0 min.", "r²SCAN+U+rVV10 search for the lowest filling of the orbitals, 2 runs (30 atoms, 8 k-points, spin-polarised, light settings): 1.7 to 4.5 min each on 4 vCPUs (AMD EPYC).", "r²SCAN+U+rVV10 search for the lowest filling of the orbitals, 2 runs (spin-polarised, light settings): 49 s (60 atoms, 8 k-points) and 2.9 min (30 atoms, 12 k-points) on 16 vCPUs (AMD EPYC).", "r²SCAN+U+rVV10 relaxation, 8 runs (spin-polarised): from 10 s (30 atoms, 36 k-points, 2 steps) to 82 s (60 atoms, 75 k-points, 2 steps) on 16 vCPUs (AMD EPYC), summing to 4.7 min.", "r²SCAN+U+rVV10 single point with band energies, 2 runs (60 atoms, 75 k-points, spin-polarised): 71 s (bands at 56 k-points) and 1.8 min (bands at 98 k-points) on 16 vCPUs (AMD EPYC).", "Together these used 4.5 vCPU-hours."]}}